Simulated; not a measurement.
{"formula": "Rb5KO3", "space_group": "P2/m", "property": "spin–orbit splittings at the band edges", "method": {"name": "r²SCAN with spin–orbit coupling", "program": "dft", "known_error": "In our tests on 11 semiconductors with no atom heavier than tellurium, r²SCAN's split-off energies were typically 5% under the measured ones (in Carrier and Wei, arXiv:cond-mat/0403409), while its gaps are usually too narrow, and its spin splittings have had only one test against measurement (Sakano et al., arXiv:1205.3005)."}, "notes": ["The bands, and so the gap, were made self-consistent with spin–orbit coupling, with no atom moved.", "The crystal has an inversion, which with time reversal keeps every level twofold, so no band's spins are split.", "Coordinates of k are in the reciprocal axes of the conventional cell.", "The remaining notes are on the crystal's structure and ground state.", "The gap in r²SCAN+rVV10 is typically 20 to 30% too narrow, by our tests."], "caution": "The crystal's structure or ground state is in some doubt; see the notes after the results.", "structure": {"cell": {"a": 6.64, "b": 4.685, "c": 14.094, "beta": 90}, "sites": [["Rb", "2m", 0.2582, 0, 0.83], ["Rb", "2m", 0.242, 0, 0.1682], ["Rb", "2m", 0.2507, 0, 0.5016], ["Rb", "2n", 0.2332, 0.5, 0.3355], ["Rb", "2n", 0.2505, 0.5, -0.0012], ["K", "2n", 0.2668, 0.5, 0.6657], ["O", "1a", 0, 0, 0], ["O", "1h", 0.5, 0.5, 0.5], ["O", "2m", 0.0203, 0, 0.6663], ["O", "2n", 0.5054, 0.5, 0.8282]], "relaxed_in": "r²SCAN+rVV10", "starting_structure": "a calculated one from the Alexandria database"}, "values": {"r²SCAN_gap_without_the_coupling_eV": 1.91, "r²SCAN_gap_with_the_coupling_eV": 1.91, "valence_top_at": "zone-boundary point k = (0, 0.5, 0.5)", "conduction_bottom_at": "Γ", "valence_spin_splitting_meV": 0, "valence_spin_splitting_coefficient_α_eV_Å": 0, "conduction_spin_splitting_meV": 0, "conduction_spin_splitting_coefficient_α_eV_Å": 0}, "ground_state": {"method": "r²SCAN+rVV10", "program": "dft", "energy_above_hull_meV_per_atom": 7, "magnetic_order": "none"}, "notes_on_the_results": {"notes": ["Without the coupling, neither edge is a threefold level that lies clear of the other bands, so no split-off energy is given.", "The remaining notes are on the crystal's structure and ground state.", "The crystal's relaxation moved far from the starting structure."]}, "run_times": {"this_property": ["r²SCAN single point (18 atoms, 24 k-points): 21 s on 4 vCPUs (Intel Xeon).", "r²SCAN single point (18 atoms, 100 k-points): 6 s on 16 vCPUs (AMD EPYC).", "r²SCAN single point with band energies (18 atoms, 24 k-points, bands at 69 k-points): 17 s on 16 vCPUs (Intel Xeon).", "r²SCAN single point with band energies, 2 runs (18 atoms, 24 k-points): 21 s (bands at 9 k-points) and 32 s (bands at 19 k-points) on 4 vCPUs (Intel Xeon).", "r²SCAN+SOC single point with band energies (18 atoms, 24 k-points, with a search for the band edges over many further k-points): 23 s on 16 vCPUs (Intel Xeon).", "Together these used 17 vCPU-minutes."]}}